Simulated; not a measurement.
{"material": "amorphous Si₃₉La₃₁Zr₃₀ oxide", "nominal_atomic_percent": {"La": 10.9, "O": 64.85, "Si": 13.71, "Zr": 10.54}, "how_its_cells_were_made": "The learned potential PET-MAD-S 1.6 cooled 6 melts of about 100 atoms (starting temperature 3800 to 4400 K) at 84 to 97 K/ps, with its pressure corrected to DFT's, to 45% of their starting temperature, and then to 300 K in a few ps. VASP, in r²SCAN+rVV10 without spin, then relaxed each glass's atoms and volume at 0 K. Springs kept the hot anions from pairing. So fast a quench leaves more disorder than a real glass has, and the composition may really crystallise or unmix.", "cell": "Number 5 of 6. One cell's values scatter about the glass's.", "atoms_in_the_cell": {"La": 10, "O": 65, "Si": 14, "Zr": 11}, "structure": {"method": "A learned potential's quench, last relaxed in r²SCAN+rVV10 by our DFT code.", "cubic_cell_side_angstrom": 11.088, "positions_angstrom": {"La": [[6.07, 1.53, 9.21], [5.87, 7.15, 5.88], [8.43, 4.52, 7.11], [8.0, 4.94, 3.37], [3.35, 9.3, 9.04], [8.87, 10.95, 1.24], [3.38, 4.71, 0.57], [9.46, 3.48, 10.58], [8.78, 9.07, 4.66], [10.74, 1.14, 4.62]], "O": [[6.21, 3.33, 2.55], [4.4, 11.02, 5.51], [1.85, 9.84, 7.48], [1.13, 5.17, 4.47], [6.43, 10.89, 7.64], [3.43, 6.94, 1.21], [3.81, 6.15, 8.17], [3.94, 0.93, 8.33], [4.67, 8.94, 7.07], [8.71, 7.51, 9.78], [9.68, 5.43, 5.34], [5.1, 10.61, 10.34], [6.12, 0.64, 1.69], [7.31, 6.18, 1.27], [4.93, 2.4, 0.36], [6.35, 8.41, 9.2], [1.83, 1.16, 6.3], [7.57, 2.24, 0.33], [5.41, 5.92, 3.37], [7.35, 9.57, 2.74], [1.81, 7.0, 6.86], [1.11, 4.56, 1.95], [3.85, 2.7, 5.44], [8.54, 3.01, 4.99], [9.65, 4.02, 1.8], [6.27, 1.41, 4.47], [1.46, 8.54, 2.21], [6.1, 8.42, 0.55], [1.56, 10.73, 3.9], [8.68, 1.05, 3.34], [9.39, 10.99, 8.28], [1.81, 4.51, 10.0], [8.03, 2.26, 8.02], [2.04, 4.4, 7.34], [6.37, 5.81, 7.85], [10.62, 1.45, 10.97], [1.71, 8.01, 10.62], [7.51, 7.23, 4.04], [10.09, 9.15, 0.4], [10.99, 7.67, 4.97], [8.11, 8.16, 6.83], [1.4, 2.34, 8.56], [1.42, 2.54, 3.83], [3.28, 9.65, 0.66], [4.77, 3.61, 8.28], [10.79, 10.28, 6.13], [7.64, 10.33, 10.31], [4.84, 8.84, 3.32], [2.36, 1.55, 0.28], [10.36, 6.22, 2.95], [10.57, 8.49, 8.44], [7.92, 4.81, 9.67], [5.21, 5.44, 10.21], [10.37, 1.8, 6.94], [10.61, 4.32, 8.53], [1.21, 10.9, 9.75], [3.3, 4.13, 3.02], [6.48, 9.67, 5.31], [0.83, 10.97, 1.4], [10.62, 5.93, 0.28], [3.91, 0.55, 2.84], [6.57, 4.7, 5.4], [10.35, 10.01, 3.13], [8.4, 0.59, 5.83], [3.84, 5.53, 5.67]], "Si": [[10.72, 5.22, 1.71], [1.74, 4.07, 3.41], [8.93, 1.12, 7.3], [5.08, 5.19, 8.6], [10.87, 6.12, 4.53], [5.48, 10.23, 6.5], [2.84, 5.79, 6.9], [2.51, 8.23, 0.97], [0.81, 9.96, 2.66], [6.28, 2.26, 1.33], [0.97, 0.72, 0.01], [1.08, 3.97, 8.68], [7.83, 1.63, 4.61], [6.28, 9.47, 10.45]], "Zr": [[3.2, 2.42, 7.39], [2.98, 1.01, 4.58], [8.38, 9.08, 8.5], [0.61, 0.39, 7.85], [6.17, 7.63, 2.47], [4.95, 4.21, 4.35], [10.72, 7.77, 10.43], [0.52, 8.54, 6.74], [5.74, 10.61, 3.54], [7.09, 6.45, 10.42], [3.96, 0.48, 0.86]]}}, "density": {"method": "The volume that VASP's r²SCAN+rVV10 gave after the learned potential's quench.", "known_error": "It was 4% from the measured density (root mean square) in 45 oxide glasses and dense films.", "g_per_cm3": 4.66}, "thermal_conductivity": {"method": "Calculated by the harmonic theory of Allen and Feldman, in r²SCAN+rVV10 without spin, by our plane-wave PAW DFT code. That relaxed the cell's atoms again at its volume, to 0.003 eV/Å, and found its force constants by perturbation theory, at 500 eV and Γ. They were interpolated to 4×4×4 wavevectors, with the long-ranged forces of the Born charges. A mode's diffusivity sums its couplings to the others by the heat flux, and we gave that sum's delta function a Gaussian's standard deviation of 1.2 meV, which is four spacings of the lower half of the modes. The modes have Bose–Einstein statistics, and the structure is frozen at every temperature. Anharmonicity, the long free paths of sound waves, any electrons' heat and a film's interfaces are left out.", "known_error": "It usually reads low, and it failed its check on films. For about 55 bulk oxide glasses at room temperature, it gave a median 0.8 of the measured value, and 0.65 to 1.1 for eight in ten. About a quarter of those were measured as diffusivities, which we multiplied by our own heat capacities. For 19 oxide and nitride films the median was 0.8 too, but that range was 0.5 to 1.6, and it predicted the changes between one laboratory's films no better than assuming none. In–Zn and In–Ga–Zn oxides read 0.45 to 0.75, and no oxide of Hf or Zr could be checked. Other temperatures are nearly unchecked, and the cold values can be much lower still, as Si₃N₄'s was at 100 K.", "at_300_k_w_per_m_k": 0.695, "along_x_y_and_z_at_300_k_w_per_m_k": [0.697, 0.641, 0.748], "by_temperature_w_per_m_k": {"100 K": 0.375, "150 K": 0.504, "200 K": 0.59, "250 K": 0.651, "300 K": 0.695, "400 K": 0.754, "500 K": 0.788, "600 K": 0.81}}, "dielectric_response": {"method": "Perturbation theory in r²SCAN+rVV10 by our DFT code, on a shifted 2×2×2 mesh, with the ions' part from the harmonic modes at Γ. One soft mode can dominate that part in a cell.", "known_error": "These weren't themselves checked against measurements. In 356 oxide cells both constants were a median 2% above those of a method in VASP, whose static constant erred by about 25% against measured oxides. That one was 1.6 to 1.8 times too high for five of nine films with much La or Zr, and only 0.4 to 0.6 of the four highest measured constants, those of Nb₂O₅, SrTa₂O₆, LaLuO₃ and a bismuth borate.", "electronic_dielectric_constant": 3.57, "static_dielectric_constant": 15.9, "mean_born_charges_e": {"La": 4.16, "O": -2.19, "Si": 3.38, "Zr": 4.83}}, "run_times": ["r²SCAN+rVV10 relaxation, perturbation theory with a field and Allen–Feldman sums in our DFT code (100 atoms): 606 s on 16 vCPUs (AMD EPYC)."]}